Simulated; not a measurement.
{"formula": "GaSb", "space_group": "F-43m", "property": "a dopant's or impurity's charge states, levels and formation energy", "of": {"defect": "Sn on Sb's site"}, "series": ["Guests on Sb's site in GaSb (F-43m)", "Sn on Sb's site in different crystals"], "results": {"r²SCAN+rVV10": {"method": {"name": "r²SCAN+rVV10 supercell at one k-point, searched from several starting structures in PBEsol, corrected for its size, and set against HSE06's band edges, with the energies of the states that are stable or nearly so from a larger supercell of 128 atoms at four k-points", "program": "VASP 6.6.1 for the supercells and the alignment of the band edges, and our DFT code for the host's permittivities, gap in HSE06 and competing phases, with our own scripts for the search, the relaxations and the size correction", "known_error": "As it's run here, 23 levels of single acceptors were 0.20 eV from measured ones on average, or 48% of their mean depth, and mostly too deep. It gave no value for 1 more, which may be the harder ones. The tests of the method as it's run here weren't blind: the calculation, and our rules for which values count, were refined after results on those cases had been seen, though nothing was fitted to them. With earlier builds and no larger supercell, a blind test missed our pass mark on 15 acceptors, whose depths were 0.20 eV from measured ones on average (75% of the mean depth), and mostly too large. Formation energies were checked only for 8 interstitial 3d metals in Si, and were 0.43 eV (16%) from measured ones on average, and mostly too low.", "formation_energies": "They are VASP's, all raised by 0.01 eV, which is our DFT code's difference from it on single points at a charge of −1, each with its own elements. That is because VASP's PAW files here are lighter."}, "values": {"host_band_gap_in_HSE06_eV": 0.88, "stable_charges": [0, -1], "transition_levels": [{"charges": "0/-1", "rests_on": "a hydrogen-like model with r²SCAN's band mass", "above_valence_band_eV": 0.02, "below_conduction_band_eV": 0.86, "kind": "shallow acceptor"}], "formation_energy_with_fermi_level_at_valence_band_top_eV": {"0": 0.55, "-1": 0.57}, "formation_energy_with_fermi_level_in_mid_gap_eV": 0.13, "growth_for_these_energies": {"favours_the_defect": "most", "chemical_potentials_from_elements_at_0_K_eV": {"Sn": 0.0, "Sb": -0.42}, "in_equilibrium_with": ["elemental Ga", "elemental Sn"]}}, "bader_charges": {"method": "Bader's partition of r²SCAN+rVV10's density in our DFT code, on VASP's structures and spins, in units of e. They are usually much smaller than formal charges.", "by_the_cell's_charge": {"−1": {"guest": -0.05, "atom_that_it_replaces": -0.37, "nearest_neighbours": [{"element": "Ga", "count": 4, "mean_charge": 0.26, "in_the_perfect_crystal": 0.37}]}}}, "second_code": {"method": "Our DFT code repeated the stable states in r²SCAN+rVV10 as single points on VASP's structures and spins, with its own PAW files and its own energies of the elements. It then searched each for a lower electronic state, with the spin free and the atoms held. The structures, the band edges, any change in a larger supercell and any hydrogen-like estimate are taken from the first calculation, so those aren't checked.", "formation_energy_from_the_elements_in_mid_gap": {"VASP_eV": 0.53, "dft_eV": 0.55, "difference_as_percent": 2.8}, "search_by_charge": {"−1": "It found no state more than 0.05 eV lower."}}}, "HSE06": {"method": {"name": "HSE06 supercell at one k-point, with the atoms relaxed from where r²SCAN+rVV10 left them after a search in PBEsol, and corrected for its size, with r²SCAN+rVV10's changes of energy in a larger supercell of 128 atoms at four k-points", "program": "Our DFT code, after the semilocal runs in VASP 6.6.1, with our own scripts for the search, the relaxations and the size correction", "known_error": "As it's run here, 22 levels of single acceptors were 0.12 eV from measured ones on average, or 29% of their mean depth. It gave no value for 2 more, which may be the harder ones. The tests of the method as it's run here weren't blind: the calculation, and our rules for which values count, were refined after results on those cases had been seen, though nothing was fitted to them."}, "values": {"host_band_gap_eV": 0.88, "stable_charges": [0, -1], "transition_levels": [{"charges": "0/-1", "above_valence_band_eV": 0.11, "below_conduction_band_eV": 0.77, "doubt": "Its hole may be widely spread, which in so small a cell makes it too deep"}]}}, "DD-RSH-CAM": {"method": {"name": "DD-RSH-CAM supercell at one k-point, with the atoms relaxed from where r²SCAN+rVV10 left them after a search in PBEsol, and corrected for its size, with r²SCAN+rVV10's changes of energy in a larger supercell of 128 atoms at four k-points", "program": "Our DFT code, after the semilocal runs in VASP 6.6.1, with our own scripts for the search, the relaxations and the size correction", "known_error": "As it's run here, 20 levels of single acceptors were 0.53 eV from measured ones on average, or 122% of their mean depth, and mostly too deep. We count that as a miss. It gave no value for 4 more, which may be the harder ones. The tests of the method as it's run here weren't blind: the calculation, and our rules for which values count, were refined after results on those cases had been seen, though nothing was fitted to them."}, "values": {"host_band_gap_eV": 1.01, "stable_charges": [0, -1], "transition_levels": [{"charges": "0/-1", "above_valence_band_eV": 0.16, "below_conduction_band_eV": 0.85, "doubt": "Its hole may be widely spread, which in so small a cell makes it too deep"}]}}}, "agreement": "The functionals r²SCAN+rVV10, HSE06 and DD-RSH-CAM agree that this defect can turn negative (an acceptor level), and that it is stable at a charge of 0 and −1. A level counts here however deep it is, and needn't dope the crystal. The one level that can be compared is (0/−1): r²SCAN+rVV10, HSE06 and DD-RSH-CAM put it 2%, 12% and 16% of the way up their gaps, and differ by 14% of the gap. In r²SCAN+rVV10 it is taken as shallow, with a hydrogen-like model's depth. These results aren't independent: the hybrids start from r²SCAN+rVV10's structures and spins, or from each other's, and try no other charge, and r²SCAN+rVV10 takes HSE06's band edges.", "formation_energy_from_the_elements_in_mid_gap": {"about": "The guest comes from its element at 0 K, and any atom that it replaces returns to its own, so no compound limits their chemical potentials. The Fermi level is in the middle of HSE06's gap, and each method has its own lowest charge there. The elements have r²SCAN's structures and magnetic orders in each method, but for weak moments and moves worth under 0.05 eV, and any change that r²SCAN found in a larger supercell is added in each. Unless it's noted otherwise, the r²SCAN and rev-vdW-DF2 values are VASP's, shifted by our DFT code's difference from it on single points in r²SCAN. The HSE06 value comes from the same code and supercells as its levels, with no dispersion forces. The rev-vdW-DF2 value comes from single points in VASP on r²SCAN's structures and spins, at each charge within 0.5 eV of the lowest in r²SCAN. HSE06's and rev-vdW-DF2's formation energies haven't been checked against measurements.", "r²SCAN+rVV10": {"program": "VASP, shifted towards our DFT code", "charge": -1, "energy_eV": 0.55}, "HSE06": {"program": "our DFT code", "charge": -1, "energy_eV": 0.63, "by_charge_with_fermi_level_at_valence_band_top_eV": {"0": 0.96, "−1": 1.07}}, "rev-vdW-DF2": {"program": "VASP, shifted towards our DFT code", "charge": -1, "energy_eV": 0.39}, "agreement": {"on_the_sign": "they agree", "spread_eV": 0.24, "spread_as_percent_of_the_mean_size": 46}}, "explaining_quantities": {"about": "These are for the first supercell, and the charges that came out stable, except those whose energy is only an estimate. Each functional relaxes from the last one's structure, and stops once it's predicted to gain under 8 meV more (16 in r²SCAN, after its first step), so distances may be a few hundredths of an Å off its own minimum, or still the last one's. One k-point can split bonds that should be equal, by as much as 6% for a soft centre in a narrow gap, and so a splitting of that size doesn't show a real distortion. A guest's move off its site may be false too. Orbitals are Kohn–Sham ones at the supercell's one k-point, which misses the band edges, and count from that functional's own valence-band top with no correction for the cell's charge, so they aren't transition levels. The nearest atoms needn't all be bonded.", "host_band_edges_on_r²SCAN+rVV10's_structure_with_the_mean_potentials_aligned": {"r²SCAN+rVV10": {"valence_band_top_eV": 0.0, "conduction_band_bottom_eV": 0.5}, "HSE06": {"valence_band_top_eV": -0.2, "conduction_band_bottom_eV": 0.67}}, "host_static_permittivity_in_r²SCAN_principal_values": [16.3, 16.3, 16.3], "r²SCAN+rVV10": {"moments_and_shares": "within VASP's atomic spheres", "nearest_atoms_of_the_replaced_atom_Å": {"Ga": [2.64, 2.64, 2.64, 2.64]}, "by_charge": {"-1": {"no_atom_moved_in_this_functional": true, "nearest_atoms_Å": {"Ga": [2.58, 2.58, 2.58, 2.58]}, "guest_off_its_site_Å": 0.02, "largest_move_of_a_host_atom_Å": 0.07, "the_cell's_moment_μB": 0, "highest_filled_orbital": {"eV": -0.02, "percent_on_the_guest": 7}, "lowest_empty_orbital": {"eV": 1.23, "percent_on_the_guest": 1}}}}, "HSE06": {"moments_and_shares": "Hirshfeld's and Voronoi's, in our DFT code", "nearest_atoms_of_the_replaced_atom_Å": {"Ga": [2.64, 2.64, 2.64, 2.64]}, "by_charge": {"0": {"nearest_atoms_Å": {"Ga": [2.59, 2.59, 2.62, 2.62]}, "guest_off_its_site_Å": 0.0, "largest_move_of_a_host_atom_Å": 0.06, "the_cell's_moment_μB": 1, "moment_on_the_guest_μB": 0.09, "highest_filled_orbital": {"eV": -0.09, "percent_on_the_guest": 5}, "lowest_empty_orbital": {"eV": 0.17, "percent_on_the_guest": 7}}, "-1": {"no_atom_moved_in_this_functional": true, "nearest_atoms_Å": {"Ga": [2.58, 2.58, 2.58, 2.58]}, "guest_off_its_site_Å": 0.02, "largest_move_of_a_host_atom_Å": 0.07, "the_cell's_moment_μB": 0, "highest_filled_orbital": {"eV": -0.08, "percent_on_the_guest": 5}, "lowest_empty_orbital": {"eV": 1.64, "percent_on_the_guest": 1}}}}, "DD-RSH-CAM": {"moments_and_shares": "Hirshfeld's and Voronoi's, in our DFT code", "nearest_atoms_of_the_replaced_atom_Å": {"Ga": [2.64, 2.64, 2.64, 2.64]}, "by_charge": {"0": {"nearest_atoms_Å": {"Ga": [2.59, 2.59, 2.62, 2.62]}, "guest_off_its_site_Å": 0.0, "largest_move_of_a_host_atom_Å": 0.06, "the_cell's_moment_μB": 1, "moment_on_the_guest_μB": 0.09, "highest_filled_orbital": {"eV": -0.06, "percent_on_the_guest": 6}, "lowest_empty_orbital": {"eV": 0.25, "percent_on_the_guest": 7}}, "-1": {"no_atom_moved_in_this_functional": true, "nearest_atoms_Å": {"Ga": [2.58, 2.58, 2.58, 2.58]}, "guest_off_its_site_Å": 0.02, "largest_move_of_a_host_atom_Å": 0.07, "the_cell's_moment_μB": 0, "highest_filled_orbital": {"eV": -0.05, "percent_on_the_guest": 6}, "lowest_empty_orbital": {"eV": 1.64, "percent_on_the_guest": 0}}}}}, "structure": {"host": {"relaxed_in": "r²SCAN+rVV10", "relaxed_by": "our DFT code", "cell": {"a": 6.105}, "sites": [["Ga", "4a", 0, 0, 0], ["Sb", "4c", 0.25, 0.25, 0.25]], "starting_structure": "a calculated one from the Materials Project"}, "defect_in_r²SCAN+rVV10": {"supercell_vectors_Å": [[9.157, 0.0, -9.157], [0.0, 9.157, -9.157], [9.157, 9.157, 0.0]], "the_16_nearest_atoms_from_the_guest_by_charge_Å": {"-1": [["Ga", 1.5, 1.47, -1.5], ["Ga", -1.51, 1.47, 1.49], ["Ga", 1.48, -1.51, 1.48], ["Ga", -1.48, -1.51, -1.48], ["Sb", -0.02, 3.02, 3.04], ["Sb", 3.04, 3.03, -0.03], ["Sb", 3.04, -0.04, 3.04], ["Sb", -3.05, 3.03, 0.01], ["Sb", 0.02, 3.03, -3.05], ["Sb", -3.04, -0.05, -3.04], ["Sb", 3.05, -0.01, -3.06], ["Sb", 0.01, -3.06, 3.05], ["Sb", -3.06, -0.01, 3.05], ["Sb", -3.05, -3.06, -0.02], ["Sb", 3.05, -3.06, 0.01], ["Sb", -0.02, -3.06, -3.05]]}}}, "notes": {"on all the methods": ["Charges from +1 to −1 were calculated, in a supercell of 54 atoms whose images lie 12.9 Å apart. There, at one mean-value k-point, away from Γ, VASP relaxed twelve defect structures with PBEsol, and then, with r²SCAN+rVV10, the best at each charge that the defect held. A relaxation stops, often at its first step in the second functional, once it is predicted to gain under 4 meV more in the first or 8 meV in the second (16 after its first step), and that gain is counted. One that runs out of steps may have up to 50 meV left. The size correction (after Kumagai and Oba) uses a static permittivity of 16.3. Across a direct gap of only 0.53 eV that permittivity may be too large, and so the correction too small. Of the structures in PBEsol, 4 began from random distortions, at a charge of −1. Where PBEsol left other forms near the best there, the lowest few were relaxed in r²SCAN+rVV10 too. That stage found no clearly lower state that is counted.", "Only the nearest neighbours are listed, so longer bonds may be left out.", "Every value leaves out spin–orbit coupling, which in r²SCAN+rVV10 narrows the host's gap by 0.22 eV (42%).", "The host was relaxed with its symmetry kept. On a coarser k-mesh that both codes took, VASP's gap with the supercell's PAW files differs from our DFT code's in HSE06 by +0.007 eV (+0.8%), and in DD-RSH-CAM by +0.060 eV (+5.9%). The conduction-band bottom is set by our DFT code's gap, so depths below it from VASP's cells would change by as much against VASP's own.", "DD-RSH-CAM's share of exact exchange comes from the electronic permittivity in r²SCAN, and wasn't made self-consistent. Fitted to the screening in the random-phase approximation on r²SCAN's bands, its inverse range is 1.16 Å⁻¹.", "The search can still miss a lower structure. In 91 settled defects of a random sample, twelve further random starting structures at each charge that they held lowered the least energy at some Fermi level by over 0.1 eV in 11, in r²SCAN's first supercell. The median of those falls was 0.4 eV (17% of the gap), and the largest 1.9 eV. Counting unstable charges too, 27 of 424 states fell by over 0.1 eV. This record's values include no such further random structures.", "To scale any error here, 0.1 eV is 11% of this crystal's gap in HSE06. The tests and other runs of ours that the methods' notes cite mostly used earlier builds of the programs."], "on r²SCAN+rVV10": ["Aligned by the mean electrostatic potential, HSE06's valence-band top lies 0.20 eV below r²SCAN+rVV10's, and its conduction-band bottom 0.18 eV above r²SCAN+rVV10's, whose gap is 0.50 eV with the supercell's settings. Unless it is said below, a deep level stays put while those edges move, so its depth changes by that edge's shift.", "With r²SCAN+rVV10, VASP also relaxed the states that are stable or nearly so in a larger supercell, of 128 atoms whose images lie 17.3 Å apart, and corrected them likewise. That changed their energies by 0.00 eV at −1. In that cell they and the perfect crystal were last relaxed with four k-points in place of one, which by itself changed their energies by up to 0.01 eV. The results include those changes, while the structures are the first cell's. Any other charge takes the change of the nearest one that was repeated. Counting from the valence-band top, the first cell alone gave (0/−1) shallow, about 0.016 eV from the valence-band top by a hydrogen-like model.", "The level (0/−1) is shallow: no deeper state of its hole was found by a search that began in PBEsol, and a hydrogen-like model with a calculated band mass of 0.31 free-electron masses binds it by roughly 0.016 eV.", "At a charge of −1, it has 4 Ga at 2.58 Å, where Sb had 4 Ga at 2.64 Å.", "With the Fermi level less than 0.31 eV below the conduction-band bottom its energy is below zero, so it would form until it had pushed the Fermi level back.", "The chemical potentials rest on energies at 0 K in r²SCAN+rVV10, by our DFT code, of the elements, the host and any competing phases, each relaxed within its symmetry and searched for lower magnetic states in small cells. Those phases were picked from lists of known and predicted crystals by earlier calculations and learned potentials' estimates, so one may have been missed. Unmeasured cells that seem to be only the host with a little of the guest weren't counted."], "on HSE06": ["Our DFT code then relaxed the perfect cell and two of the defect's structures in HSE06, on the same lattice but without dispersion forces. The perfect cell's atoms hardly moved. The valence-band top is the perfect cell's highest level, moved by HSE06's step from its k-point to the true top, and the gap of 0.9 eV is HSE06's by our DFT code.", "A carrier is widely spread in the hybrid. In so small a cell such a hole's exchange with itself and the size correction tend to make its level too deep, and it may really be shallow.", "At each structure's end our DFT code searched for a lower electronic state, with the net spin free. The atoms were held in that search, so it can miss a state that is lower only once they have moved. For the states that count it found none more than 0.03 eV lower.", "With r²SCAN+rVV10, VASP also relaxed the states that are stable or nearly so in a larger supercell, of 128 atoms whose images lie 17.3 Å apart, and corrected them likewise. That changed their energies by 0.00 eV at −1. In that cell they and the perfect crystal were last relaxed with four k-points in place of one, which by itself changed their energies by up to 0.01 eV. HSE06 wasn't run in that cell, and its energies at those charges are given the same changes. Any other charge takes the change of the nearest one that was repeated.", "As the Fermi level rises through the gap, the defect's charge goes from 0 to −1. (0/−1) lies 0.11 eV above the valence-band top and 0.77 eV below the conduction-band bottom. No positive state was found to be stable in the gap.", "Counting from the valence-band top, the study from r²SCAN+rVV10's energies, in the same gap, has (0/−1) shallow, about 0.016 eV from the valence-band top by a hydrogen-like model.", "At a charge of −1, it has 4 Ga at 2.58 Å, where Sb had 4 Ga at 2.64 Å. At a charge of 0, with one unpaired electron, it has 4 Ga at 2.59 to 2.62 Å, where Sb had 4 Ga at 2.64 Å.", "The defect's own relaxation in HSE06 gained 0.01 eV at 0 and 0.00 eV at −1. At a charge of 0 a carrier has a wide orbital, which in so small a cell gains up to 0.09 eV too much by exchange with itself, so it may be bound that much less."], "on DD-RSH-CAM": ["Our DFT code then relaxed the perfect cell and two of the defect's structures in DD-RSH-CAM, on the same lattice but without dispersion forces. The perfect cell's atoms hardly moved. The valence-band top is the perfect cell's highest level, moved by DD-RSH-CAM's step from its k-point to the true top, and the gap of 1.0 eV is DD-RSH-CAM's by our DFT code. DD-RSH-CAM's share of exact exchange falls from 100% at short range to 7% at long range, which is the inverse of the crystal's electronic permittivity, and is half way between at 0.4 Å.", "A carrier is widely spread in the hybrid. In so small a cell such a hole's exchange with itself and the size correction tend to make its level too deep, and it may really be shallow.", "At each structure's end our DFT code searched for a lower electronic state, with the net spin free. The atoms were held in that search, so it can miss a state that is lower only once they have moved. For the states that count it found none more than 0.03 eV lower.", "With r²SCAN+rVV10, VASP also relaxed the states that are stable or nearly so in a larger supercell, of 128 atoms whose images lie 17.3 Å apart, and corrected them likewise. That changed their energies by 0.00 eV at −1. In that cell they and the perfect crystal were last relaxed with four k-points in place of one, which by itself changed their energies by up to 0.01 eV. DD-RSH-CAM wasn't run in that cell, and its energies at those charges are given the same changes. Any other charge takes the change of the nearest one that was repeated.", "As the Fermi level rises through the gap, the defect's charge goes from 0 to −1. (0/−1) lies 0.16 eV above the valence-band top and 0.85 eV below the conduction-band bottom. No positive state was found to be stable in the gap.", "Counting from the valence-band top, the study from r²SCAN+rVV10's energies, in HSE06's gap of 0.9 eV, has (0/−1) shallow, about 0.016 eV from the valence-band top by a hydrogen-like model.", "At a charge of −1, it has 4 Ga at 2.58 Å, where Sb had 4 Ga at 2.64 Å. At a charge of 0, with one unpaired electron, it has 4 Ga at 2.59 to 2.62 Å, where Sb had 4 Ga at 2.64 Å.", "The defect's own relaxation in DD-RSH-CAM gained 0.01 eV at 0 and 0.00 eV at −1. At a charge of 0 a carrier has a wide orbital, which in so small a cell gains up to 0.11 eV too much by exchange with itself, so it may be bound that much less.", "The following capture's numbers are only for information, and aren't settled, since a carrier has a wide orbital, which so small a cell confines. At a charge of 0 the defect can capture an electron from the conduction-band bottom, which frees 0.85 eV. The atoms then move, by 0.8 amu^½ Å in mass-weighted distance, and give 0.05 eV to phonons, so the emission peaks at 0.80 eV. They relax too little within the cell for the phonons' energy to be told from noise, but by a classical estimate the band is 0.12 eV wide at half its height at 300 K. As it came, that energy is 26 meV, for a Huang–Rhys factor of 2.0, which is only for information. The two states' parabolas cross 3.0 eV up, which is the classical barrier to capture without light. Any error in DD-RSH-CAM's gap passes into these energies."]}, "run_times": ["HSE06 single point, with a search for lower states, in our DFT code (54 atoms): 175 s on 8 vCPUs (AMD EPYC).", "HSE06 relaxation, with a search for lower states, in our DFT code, 3 runs (54 atoms): 77 to 414 s each on 8 vCPUs (AMD EPYC).", "HSE06 band edges of the host in our DFT code (2 atoms): 7 s on 16 vCPUs (AMD EPYC).", "DD-RSH-CAM single point, with a search for lower states, in our DFT code, 2 runs (54 atoms): 123 to 216 s each on 8 vCPUs (AMD EPYC).", "DD-RSH-CAM relaxation, with a search for lower states, in our DFT code, 3 runs (54 atoms): 134 to 503 s each on 8 vCPUs (AMD EPYC).", "DD-RSH-CAM band edges of the host in our DFT code (2 atoms): 6 s on 16 vCPUs (AMD EPYC).", "HSE06 single point of a reference in our DFT code, 2 runs (2 atoms): 12 to 18 s each on 8 vCPUs (AMD EPYC).", "r²SCAN+rVV10 single point, with a search for lower states, in our DFT code, 2 runs (54 atoms): 44 to 48 s each on 8 vCPUs (AMD EPYC).", "r²SCAN+rVV10 single point of a reference in our DFT code, 2 runs (2 atoms): 5 to 7 s each on 8 vCPUs (Intel Xeon)."]}